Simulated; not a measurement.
{"formula": "La2CuPdO6", "space_group": "P2_1/c", "property": "infrared spectrum", "method": {"name": "PBEsol+U (U = 7 eV on Cu), from the harmonic vibrations at Γ and the Born charges", "program": "dft", "known_error": "In our tests of r²SCAN on 200 measured infrared and Raman lines of 41 crystals, half of the frequencies were within 1.6% and nine in ten within 7%, soft ones worst, but no intensity was compared with a measurement; none of those tests was on a magnet or was in PBEsol+U."}, "notes": ["By symmetry, the optical modes are 12Ag + 12Bg, seen in Raman spectra alone; and 17Au + 16Bu, seen in infrared spectra alone.", "Only a few kinds of bond are examined in naming a mode's motion, so it may also stretch others.", "The lines are at their harmonic, transverse frequencies. Stability away from Γ wasn't calculated. Intensities are areas, averaged over directions and for a mole of the formula as it's written. A relative one has the largest as 100, and is null where symmetry forbids the line. Brackets give the direction of the field that is absorbed. Only the main shares of the kinetic energy are given.", "HSE06, or a U, can also open a gap in a crystal that is really a metal, and an insulator's response then doesn't apply to it.", "The remaining notes are on the crystal's structure and ground state.", "Without a U, r²SCAN can turn an insulating oxide or halide with moments into a metal.", "r²SCAN can give a metal moments that are too large, or that the real one lacks, and can choose the wrong order."], "caution": "Some of these results are doubtful; see the notes after them.", "structure": {"cell": {"a": 5.588, "b": 5.64, "c": 9.597, "beta": 125.53}, "sites": [["La", "4e", 0.2585, 0.0439, 0.7497], ["Cu", "2a", 0, 0, 0], ["Pd", "2d", 0.5, 0, 0.5], ["O", "4e", 0.1659, 0.0172, 0.2475], ["O", "4e", 0.2549, 0.7118, 0.0431], ["O", "4e", 0.3316, 0.212, 0.0429]], "relaxed_in": "r²SCAN", "starting_structure": "a calculated one from the Alexandria database"}, "values": {"infrared_active_lines": 33, "strongest_line_cm-1": 571, "its_intensity_km_per_mol": 1181, "total_intensity_km_per_mol": 7705, "highest_polar_longitudinal_frequency_cm-1": 624, "lines": [{"frequency_cm-1": 83, "symmetry": "Au (∥ b)", "relative_intensity": 0, "raman_active": false, "kinetic_energy": "La 83%"}, {"frequency_cm-1": 92, "symmetry": "Ag", "relative_intensity": null, "raman_active": true, "kinetic_energy": "La 92%"}, {"frequency_cm-1": 95, "symmetry": "Bg", "relative_intensity": null, "raman_active": true, "kinetic_energy": "La 97%"}, {"frequency_cm-1": 102, "symmetry": "Au (∥ b)", "relative_intensity": 2, "raman_active": false, "kinetic_energy": "La 67%, Cu 21%"}, {"frequency_cm-1": 109, "symmetry": "Bu (⊥ b)", "relative_intensity": 0, "raman_active": false, "kinetic_energy": "La 56%, Cu 27%"}, {"frequency_cm-1": 136, "symmetry": "Ag", "relative_intensity": null, "raman_active": true, "kinetic_energy": "La 92%"}, {"frequency_cm-1": 140, "symmetry": "Bu (⊥ b)", "relative_intensity": 22, "raman_active": false, "kinetic_energy": "La 40%, Pd 27%, Cu 22%"}, {"frequency_cm-1": 147, "symmetry": "Au (∥ b)", "relative_intensity": 0, "raman_active": false, "kinetic_energy": "Cu 36%, Pd 36%, O 20%"}, {"frequency_cm-1": 149, "symmetry": "Ag", "relative_intensity": null, "raman_active": true, "kinetic_energy": "La 99%"}, {"frequency_cm-1": 151, "symmetry": "Bu (⊥ b)", "relative_intensity": 16, "raman_active": false, "kinetic_energy": "La 35%, Pd 27%, Cu 25%"}, {"frequency_cm-1": 152, "symmetry": "Bg", "relative_intensity": null, "raman_active": true, "kinetic_energy": "La 97%"}, {"frequency_cm-1": 154, "symmetry": "Au (∥ b)", "relative_intensity": 2, "raman_active": false, "kinetic_energy": "Cu 55%, La 26%"}, {"frequency_cm-1": 157, "symmetry": "Bu (⊥ b)", "relative_intensity": 9, "raman_active": false, "kinetic_energy": "Cu 34%, Pd 30%, O 21%"}, {"frequency_cm-1": 168, "symmetry": "Au (∥ b)", "relative_intensity": 10, "raman_active": false, "kinetic_energy": "Pd 43%, Cu 31%"}, {"frequency_cm-1": 172, "symmetry": "Bg", "relative_intensity": null, "raman_active": true, "kinetic_energy": "La 86%"}, {"frequency_cm-1": 186, "symmetry": "Bu (⊥ b)", "relative_intensity": 42, "raman_active": false, "kinetic_energy": "Cu 57%, Pd 22%"}, {"frequency_cm-1": 191, "symmetry": "Au (∥ b)", "relative_intensity": 34, "raman_active": false, "kinetic_energy": "Cu 44%, Pd 35%, O 18%"}, {"frequency_cm-1": 198, "symmetry": "Bg", "relative_intensity": null, "raman_active": true, "kinetic_energy": "O 100%"}, {"frequency_cm-1": 203, "symmetry": "Bu (⊥ b)", "relative_intensity": 3, "raman_active": false, "kinetic_energy": "Cu 38%, La 34%, Pd 19%"}, {"frequency_cm-1": 208, "symmetry": "Au (∥ b)", "relative_intensity": 21, "raman_active": false, "kinetic_energy": "La 37%, Cu 30%, Pd 20%"}, {"frequency_cm-1": 216, "symmetry": "Ag", "relative_intensity": null, "raman_active": true, "kinetic_energy": "O 93%"}, {"frequency_cm-1": 233, "symmetry": "Bg", "relative_intensity": null, "raman_active": true, "kinetic_energy": "O 97%"}, {"frequency_cm-1": 240, "symmetry": "Au (∥ b)", "relative_intensity": 0, "raman_active": false, "kinetic_energy": "Cu 54%, Pd 29%"}, {"frequency_cm-1": 247, "symmetry": "Ag", "relative_intensity": null, "raman_active": true, "kinetic_energy": "O 97%"}, {"frequency_cm-1": 255, "symmetry": "Bu (⊥ b)", "relative_intensity": 38, "raman_active": false, "kinetic_energy": "Cu 57%, O 26%"}, {"frequency_cm-1": 272, "symmetry": "Au (∥ b)", "relative_intensity": 0, "raman_active": false, "kinetic_energy": "O 93%"}, {"frequency_cm-1": 280, "symmetry": "Ag", "relative_intensity": null, "raman_active": true, "kinetic_energy": "O 98%"}, {"frequency_cm-1": 288, "symmetry": "Bu (⊥ b)", "relative_intensity": 7, "raman_active": false, "kinetic_energy": "O 91%"}, {"frequency_cm-1": 297, "symmetry": "Au (∥ b)", "relative_intensity": 0, "raman_active": false, "kinetic_energy": "O 96%"}, {"frequency_cm-1": 302, "symmetry": "Bg", "relative_intensity": null, "raman_active": true, "kinetic_energy": "O 90%"}, {"frequency_cm-1": 305, "symmetry": "Bu (⊥ b)", "relative_intensity": 9, "raman_active": false, "kinetic_energy": "O 75%, Pd 20%"}, {"frequency_cm-1": 307, "symmetry": "Ag", "relative_intensity": null, "raman_active": true, "kinetic_energy": "O 97%"}, {"frequency_cm-1": 328, "symmetry": "Bu (⊥ b)", "relative_intensity": 15, "raman_active": false, "kinetic_energy": "O 81%"}, {"frequency_cm-1": 344, "symmetry": "Au (∥ b)", "relative_intensity": 57, "raman_active": false, "kinetic_energy": "O 80%, Pd 18%"}, {"frequency_cm-1": 346, "symmetry": "Bg", "relative_intensity": null, "raman_active": true, "kinetic_energy": "O 98%"}, {"frequency_cm-1": 350, "symmetry": "Ag", "relative_intensity": null, "raman_active": true, "kinetic_energy": "O 99%"}, {"frequency_cm-1": 353, "symmetry": "Au (∥ b)", "relative_intensity": 3, "raman_active": false, "kinetic_energy": "O 88%"}, {"frequency_cm-1": 371, "symmetry": "Bg", "relative_intensity": null, "raman_active": true, "kinetic_energy": "O 96%"}, {"frequency_cm-1": 380, "symmetry": "Bu (⊥ b)", "relative_intensity": 33, "raman_active": false, "kinetic_energy": "O 87%"}, {"frequency_cm-1": 388, "symmetry": "Ag", "relative_intensity": null, "raman_active": true, "kinetic_energy": "O 99%"}, {"frequency_cm-1": 397, "symmetry": "Au (∥ b)", "relative_intensity": 0, "raman_active": false, "kinetic_energy": "O 94%"}, {"frequency_cm-1": 424, "symmetry": "Bu (⊥ b)", "relative_intensity": 41, "raman_active": false, "kinetic_energy": "O 86%"}, {"frequency_cm-1": 431, "symmetry": "Bg", "relative_intensity": null, "raman_active": true, "kinetic_energy": "O 100%"}, {"frequency_cm-1": 436, "symmetry": "Bu (⊥ b)", "relative_intensity": 20, "raman_active": false, "kinetic_energy": "O 91%"}, {"frequency_cm-1": 456, "symmetry": "Au (∥ b)", "relative_intensity": 4, "raman_active": false, "kinetic_energy": "O 86%"}, {"frequency_cm-1": 478, "symmetry": "Ag", "relative_intensity": null, "raman_active": true, "kinetic_energy": "O 100%", "motion": "stretches Pd–O"}, {"frequency_cm-1": 487, "symmetry": "Bg", "relative_intensity": null, "raman_active": true, "kinetic_energy": "O 100%", "motion": "stretches Pd–O"}, {"frequency_cm-1": 511, "symmetry": "Bu (⊥ b)", "relative_intensity": 6, "raman_active": false, "kinetic_energy": "O 82%, Pd 18%", "motion": "stretches Pd–O"}, {"frequency_cm-1": 518, "symmetry": "Au (∥ b)", "relative_intensity": 94, "raman_active": false, "kinetic_energy": "O 82%, Pd 18%", "motion": "stretches Pd–O"}, {"frequency_cm-1": 527, "symmetry": "Ag", "relative_intensity": null, "raman_active": true, "kinetic_energy": "O 100%", "motion": "stretches Pd–O and Cu–O"}, {"frequency_cm-1": 528, "symmetry": "Bu (⊥ b)", "relative_intensity": 62, "raman_active": false, "kinetic_energy": "O 83%, Pd 17%", "motion": "stretches Pd–O"}, {"frequency_cm-1": 535, "symmetry": "Au (∥ b)", "relative_intensity": 0, "raman_active": false, "kinetic_energy": "O 80%, Pd 19%", "motion": "stretches Pd–O"}, {"frequency_cm-1": 546, "symmetry": "Bg", "relative_intensity": null, "raman_active": true, "kinetic_energy": "O 100%", "motion": "stretches Pd–O and Cu–O"}, {"frequency_cm-1": 571, "symmetry": "Bu (⊥ b)", "relative_intensity": 100, "raman_active": false, "kinetic_energy": "O 87%", "motion": "stretches Pd–O and Cu–O"}, {"frequency_cm-1": 574, "symmetry": "Au (∥ b)", "relative_intensity": 1, "raman_active": false, "kinetic_energy": "O 86%", "motion": "stretches Pd–O and Cu–O"}, {"frequency_cm-1": 590, "symmetry": "Bg", "relative_intensity": null, "raman_active": true, "kinetic_energy": "O 100%", "motion": "stretches Pd–O and Cu–O"}, {"frequency_cm-1": 593, "symmetry": "Ag", "relative_intensity": null, "raman_active": true, "kinetic_energy": "O 100%", "motion": "stretches Pd–O and Cu–O"}]}, "ground_state": {"method": "r²SCAN", "program": "dft", "energy_above_hull_meV_per_atom": 0, "magnetic_order": "ferromagnetic"}, "notes_on_the_results": {"notes": ["In r²SCAN the gap is under 0.3 eV, so the crystal was relaxed again in PBEsol+U, with a U of 7 eV on Cu. These results are for that crystal, and the structure that is given is the one from which it began. The new cell is 0.1% larger, and its gap on the k-mesh is 0.48 eV.", "The second strongest line, at 518 cm⁻¹, is 94% as strong as the strongest, so a small error could make them change places.", "The Born charges, as means over directions and each element's atoms, are 4.32 for La, 2.75 for Cu, 2.28 for Pd and −2.28 for O. A line's dipole needn't follow from the mean Born charges, since their principal values run from −3.47 to −1.29 for O.", "The crystal has no gap in r²SCAN, and a separate run found one of 1.01 eV in HSE06."]}, "run_times": {"this_property": ["PBEsol+U single point, 4 runs (20 atoms, spin-polarised): from 6 s (24 k-points, light settings) to 10 s (36 k-points) on 4 vCPUs (AMD EPYC), summing to 31 s.", "PBEsol+U single point, 2 runs (20 atoms, spin-polarised): 15 s (192 k-points) and 25 s (160 k-points) on 16 vCPUs.", "PBEsol+U search for the lowest filling of the orbitals, 2 runs (20 atoms, 12 k-points, spin-polarised, light settings): 6 to 66 s each on 4 vCPUs (AMD EPYC).", "PBEsol+U relaxation (20 atoms, 72 k-points, spin-polarised, 7 steps): 30 s on 16 vCPUs (Intel Xeon).", "PBEsol+U single point with band energies, 3 runs (20 atoms, 160 k-points, spin-polarised): from 13 s (bands at 17 k-points) to 39 s (bands at 28 k-points) on 16 vCPUs, summing to 76 s.", "PBEsol+U DFPT Γ-point phonons, permittivity and Born charges with their ground state (20 atoms, 160 k-points, further k-points of its own for the field's response, spin-polarised): 4.2 min on 16 vCPUs (AMD EPYC).", "Together these used 1.9 vCPU-hours."]}}